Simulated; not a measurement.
{"material": "amorphous SiO₂/largely crystalline HfO₂ with an oxide layer of 75% Th and 25% Ge", "family": "dipole layers between amorphous silica and largely crystalline hafnia", "design": {"dopant": "Ge", "codopant": "Th", "share": 75}, "added_cations_1e14_per_cm2": {"Ge": 1.81, "Th": 5.44}, "method": "Learned potentials made this structure. NEP89 quenched the two films, and PET-MAD relaxed them, and then, with every mass set to 25 u, melted the middle of the stack at 5000 K, held it at 3200 K for 4.5 ps, cooled it to 1400 K in 9 ps and then to 100 K, and relaxed it. r²SCAN at 500 eV (PAW, Γ point, dipole correction) then relaxed it for up to 12 steps, towards 0.12 eV/Å. Atoms tagged 0 stayed where the potentials put them, and those tagged 2 moved as one body. The undoped stacks' and crystalline oxides' values were calculated beforehand in the DFT code, with the same PAW files. A threshold shift is the vacuum step of a blank, which is the same stack with a layer of HfO₂, less this stack's.", "check_against_measurements": "This method missed its check: for six elements, differences between mean shifts were 0.32 V off, where 0.25 was allowed and predicting no change gives 0.44. That supports a large change's direction, and not its size. The other quantities are unchecked. No measured shift was compared for Ge. No measured shift was compared for Th.", "limits": "There is no silicon channel, gate metal or fixed charge, and the layer was put at the interface by hand. The potentials have no explicit long-range electrostatics. PET-MAD's energies favour large dipoles more than r²SCAN's do, so it probably exaggerates differences between layers. The slab's free faces can set its gap. The melt's height is fixed by an assumed volume for each oxide, which the added thickness mostly repeats.", "note": "This is one small glass. Its step scatters from glass to glass by 0.6 to 1.2 V, depending on the layer, so only the mean of many is a prediction. A state's shares are as the DFT code divides it among the atoms, and another division would give other shares.", "zero_of_the_shifts": "The blank only adds HfO₂ to HfO₂, which should shift nothing, yet its vacuum step lies 0.26 ± 0.05 V from that of the stack with no layer, for an unknown cause. So the zero of these shifts is unsure by about that much, and those from the blank were mostly more negative than the measured ones.", "threshold_shift_of_all_cells_V": {"mean": -0.305, "standard_error": 0.062, "cells": 126, "mean_from_the_stack_with_no_layer": -0.036}, "left_out_of_the_mean_because": "the gap was under 0.2 eV", "r2SCAN": {"vacuum_step_hafnia_less_silica_eV": -0.76, "slab_gap_eV": 0.024, "highest_filled_state_shares": {"O": 0.96, "Si": 0.0, "Hf": 0.04, "Th": 0.0, "Ge": 0.01}, "lowest_empty_state_shares": {"O": 0.54, "Si": 0.03, "Hf": 0.01, "Th": 0.02, "Ge": 0.42}, "threshold_shift_V": -1.625, "largest_force_left_eV_per_angstrom": 0.109, "dopants": {"Ge": {"effective_coordination_number": 3.48, "oxygen_bond_angstrom": 1.76, "share_of_its_oxygens_on_Si": 0.43, "share_of_its_oxygens_on_Hf": 0.57}, "Th": {"effective_coordination_number": 5.16, "oxygen_bond_angstrom": 2.317, "share_of_its_oxygens_on_Si": 0.45, "share_of_its_oxygens_on_Hf": 0.59}}, "Si_O_Si_bridges": 39, "oxygens_on_one_Si": 18, "O_O_bonds": 0}, "structure_from_the_learned_potentials": {"cell_angstrom": [10.5, 10.5, 30.0], "elements": "O Si Si Si O O O Si O O O Si Si O Si O Si Si Si O Si O O Si O O O Si Si O O O O O Si O O Si O O Si O O O O Si O O Si O O O O Si O Si O O O Si Si O O Si O O O O O O O O Hf O O Hf O O O O Hf O O Hf Hf O Hf O O O Hf O Hf O O O O O Hf O Hf O O O Hf O O Hf O O Hf Hf O O Hf O O O O Hf Hf O O O O Hf O Hf O O Hf O O O Hf O O O Hf O Hf O O Hf O Th O O O O O Th O O O O Th Th O Th Ge O Ge O Th O O O", "tags": "111000111110010001101110010110011100010110000011001010110000011100100001212122111212211222111112212121112212111121222211221111222212112222221121111111111111111111111111", "positions_angstrom": [[0.086, 2.633, 14.787], [5.413, 3.452, 11.109], [6.397, 7.382, 9.349], [1.159, 3.825, 6.144], [6.919, 7.622, 6.159], [6.469, 1.469, 6.381], [10.202, 4.154, 10.06], [7.246, 5.755, 11.885], [0.0, 6.751, 16.44], [7.714, 0.567, 11.253], [8.382, 5.288, 17.589], [8.874, 3.632, 6.469], [10.361, 4.846, 8.644], [1.606, 0.881, 13.501], [3.841, 4.795, 5.948], [1.033, 4.197, 7.73], [7.846, 0.888, 7.058], [6.935, 1.154, 9.988], [4.536, 9.748, 10.189], [4.77, 3.497, 5.548], [1.605, 2.102, 14.516], [10.084, 0.984, 10.247], [9.2, 4.86, 15.116], [8.081, 8.376, 7.043], [1.217, 0.791, 8.38], [6.017, 4.682, 11.965], [1.856, 8.238, 7.561], [5.978, 6.608, 14.392], [0.606, 10.418, 9.599], [8.982, 2.022, 6.762], [10.392, 9.069, 9.013], [4.664, 2.52, 12.178], [5.353, 8.346, 10.116], [2.918, 3.06, 14.163], [2.26, 1.358, 7.278], [3.602, 4.779, 7.547], [3.718, 9.927, 8.771], [9.254, 0.947, 11.628], [2.317, 4.683, 5.355], [6.657, 2.726, 10.349], [4.501, 9.868, 13.305], [7.567, 8.204, 8.603], [1.594, 2.268, 6.129], [10.159, 4.002, 5.518], [4.715, 6.122, 5.626], [6.066, 3.047, 6.432], [5.645, 2.957, 14.639], [5.471, 0.53, 10.002], [0.318, 7.854, 8.037], [0.245, 6.421, 8.81], [1.563, 9.836, 10.725], [8.157, 9.908, 6.502], [4.295, 0.825, 14.09], [4.162, 3.597, 8.489], [4.47, 6.4, 13.94], [4.414, 2.441, 13.78], [7.372, 3.883, 5.907], [3.384, 2.216, 8.09], [7.768, 0.681, 8.644], [3.17, 9.232, 7.395], [5.41, 7.195, 6.636], [4.262, 3.93, 10.051], [7.139, 6.445, 10.427], [9.68, 5.378, 16.54], [5.585, 6.609, 8.151], [2.811, 0.039, 6.501], [6.022, 9.455, 13.278], [9.612, 7.793, 6.916], [8.996, 4.578, 7.792], [4.389, 8.449, 6.704], [5.712, 3.369, 8.004], [6.103, 7.804, 15.513], [4.218, 10.43, 24.216], [2.007, 6.385, 18.908], [5.691, 10.431, 22.831], [6.451, 8.94, 17.209], [2.926, 8.688, 24.588], [8.211, 6.929, 22.637], [7.179, 5.226, 20.755], [6.882, 8.996, 21.025], [10.305, 2.132, 16.787], [8.214, 3.43, 22.638], [9.961, 5.022, 19.749], [4.219, 3.43, 24.219], [6.803, 5.183, 23.123], [4.172, 7.866, 19.852], [1.287, 4.356, 18.995], [5.686, 6.932, 22.829], [0.12, 1.68, 24.639], [0.119, 8.682, 24.642], [6.811, 1.677, 17.748], [1.569, 5.278, 21.013], [8.17, 4.19, 19.364], [6.339, 3.809, 18.242], [3.043, 3.552, 18.969], [2.965, 10.431, 22.63], [5.366, 8.679, 24.644], [1.666, 8.255, 20.893], [9.471, 3.43, 24.219], [4.576, 4.891, 20.736], [1.552, 5.185, 23.117], [10.197, 0.267, 17.16], [7.206, 10.305, 18.64], [6.501, 1.586, 21.024], [1.556, 1.682, 23.116], [0.435, 6.934, 22.826], [6.57, 5.329, 15.242], [6.806, 1.68, 23.124], [8.824, 7.532, 19.916], [8.216, 2.183, 19.233], [10.369, 8.815, 16.731], [0.213, 7.049, 20.164], [5.691, 3.432, 22.832], [8.324, 8.841, 16.443], [1.555, 8.683, 23.115], [0.44, 10.432, 22.825], [0.117, 5.182, 24.642], [5.364, 5.182, 24.645], [4.141, 5.864, 16.808], [3.323, 6.354, 20.686], [9.468, 6.931, 24.219], [8.217, 10.424, 22.638], [8.294, 2.467, 16.516], [3.429, 9.036, 14.214], [1.892, 1.691, 16.115], [7.965, 0.288, 20.459], [2.963, 3.433, 22.635], [9.473, 10.428, 24.218], [8.177, 5.183, 24.592], [8.18, 1.683, 24.594], [2.568, 8.554, 18.744], [2.923, 5.187, 24.588], [1.551, 7.139, 13.552], [10.359, 9.092, 14.723], [6.804, 8.681, 23.122], [2.959, 6.94, 22.633], [0.438, 3.433, 22.826], [2.927, 1.684, 24.587], [4.216, 6.933, 24.217], [5.367, 1.68, 24.645], [7.0, 7.194, 20.256], [0.444, 8.364, 18.677], [8.177, 8.68, 24.595], [6.0, 5.474, 17.145], [6.437, 7.121, 18.322], [1.317, 9.269, 12.888], [0.535, 2.388, 18.746], [4.396, 9.126, 17.636], [7.984, 1.05, 14.234], [3.93, 9.822, 11.726], [9.97, 0.251, 20.256], [8.084, 9.48, 14.141], [9.312, 2.439, 12.259], [6.08, 0.27, 16.347], [1.924, 1.779, 20.972], [9.649, 10.106, 12.452], [3.717, 0.444, 16.685], [2.737, 6.853, 15.255], [0.313, 4.304, 17.16], [7.994, 3.239, 14.244], [0.969, 0.968, 19.743], [8.572, 4.93, 12.23], [10.343, 4.145, 11.87], [7.003, 6.837, 13.106], [4.264, 2.725, 20.493], [4.842, 1.585, 18.306], [2.072, 8.713, 16.683], [2.249, 0.076, 18.851]]}, "structure_after_r2SCAN": {"cell_angstrom": [10.5, 10.5, 30.0], "elements": "O Si Si Si O O O Si O O O Si Si O Si O Si Si Si O Si O O Si O O O Si Si O O O O O Si O O Si O O Si O O O O Si O O Si O O O O Si O Si O O O Si Si O O Si O O O O O O O O Hf O O Hf O O O O Hf O O Hf Hf O Hf O O O Hf O Hf O O O O O Hf O Hf O O O Hf O O Hf O O Hf Hf O O Hf O O O O Hf Hf O O O O Hf O Hf O O Hf O O O Hf O O O Hf O Hf O O Hf O Th O O O O O Th O O O O Th Th O Th Ge O Ge O Th O O O", "tags": "111000111110010001101110010110011100010110000011001010110000011100100001212122111212211222111112212121112212111121222211221111222212112222221121111111111111111111111111", "positions_angstrom": [[0.268, 2.393, 14.777], [5.46, 3.405, 11.102], [6.396, 7.383, 9.336], [1.159, 3.825, 6.144], [6.919, 7.622, 6.159], [6.469, 1.469, 6.381], [10.306, 4.039, 10.032], [7.259, 5.736, 11.848], [0.287, 6.507, 16.378], [7.775, 0.562, 11.252], [8.66, 5.028, 17.543], [8.874, 3.632, 6.469], [10.361, 4.846, 8.644], [1.767, 0.697, 13.42], [3.841, 4.795, 5.948], [1.033, 4.197, 7.73], [7.846, 0.888, 7.058], [6.964, 1.13, 9.992], [4.543, 9.735, 10.182], [4.77, 3.497, 5.548], [1.773, 1.864, 14.496], [10.183, 0.939, 10.32], [9.444, 4.653, 15.061], [8.081, 8.376, 7.043], [1.217, 0.791, 8.38], [6.076, 4.646, 11.942], [1.856, 8.238, 7.561], [6.174, 6.469, 14.447], [0.681, 10.375, 9.604], [8.982, 2.022, 6.762], [10.392, 9.069, 9.013], [4.802, 2.442, 12.2], [5.357, 8.33, 10.112], [3.028, 2.893, 14.138], [2.26, 1.358, 7.278], [3.602, 4.779, 7.547], [3.718, 9.927, 8.771], [9.317, 0.781, 11.661], [2.317, 4.683, 5.355], [6.722, 2.714, 10.334], [4.639, 9.744, 13.285], [7.567, 8.204, 8.603], [1.594, 2.268, 6.129], [10.159, 4.002, 5.518], [4.715, 6.122, 5.626], [6.066, 3.047, 6.432], [5.73, 2.856, 14.699], [5.503, 0.509, 10.022], [0.318, 7.854, 8.037], [0.245, 6.421, 8.81], [1.662, 9.735, 10.673], [8.157, 9.908, 6.502], [4.468, 0.694, 14.095], [4.162, 3.597, 8.489], [4.688, 6.224, 13.962], [4.536, 2.311, 13.797], [7.372, 3.883, 5.907], [3.384, 2.216, 8.09], [7.768, 0.681, 8.644], [3.17, 9.232, 7.395], [5.41, 7.195, 6.636], [4.288, 3.884, 10.07], [7.165, 6.443, 10.413], [9.958, 5.136, 16.503], [5.585, 6.609, 8.151], [2.811, 0.039, 6.501], [6.163, 9.342, 13.224], [9.612, 7.793, 6.916], [8.996, 4.578, 7.792], [4.389, 8.449, 6.704], [5.712, 3.369, 8.004], [6.344, 7.723, 15.464], [4.52, 10.122, 24.204], [2.301, 6.116, 18.883], [5.992, 10.123, 22.819], [6.696, 8.695, 17.288], [3.227, 8.38, 24.576], [8.512, 6.622, 22.625], [7.509, 4.922, 20.759], [7.168, 8.694, 21.027], [10.558, 1.878, 16.792], [8.516, 3.122, 22.626], [10.247, 4.764, 19.696], [4.52, 3.123, 24.207], [7.104, 4.876, 23.111], [4.461, 7.576, 19.854], [1.58, 4.102, 18.97], [5.987, 6.624, 22.817], [0.421, 1.372, 24.627], [0.42, 8.374, 24.63], [7.052, 1.402, 17.81], [1.851, 4.971, 20.99], [8.465, 3.918, 19.343], [6.613, 3.541, 18.258], [3.339, 3.311, 18.953], [3.267, 10.124, 22.618], [5.668, 8.372, 24.632], [1.954, 7.962, 20.859], [9.772, 3.122, 24.207], [4.901, 4.65, 20.735], [1.854, 4.877, 23.105], [10.425, 0.021, 17.189], [7.456, 10.033, 18.668], [6.824, 1.278, 21.014], [1.857, 1.375, 23.104], [0.736, 6.626, 22.814], [6.818, 5.206, 15.275], [7.107, 1.373, 23.112], [9.061, 7.234, 19.919], [8.519, 1.916, 19.231], [10.607, 8.583, 16.718], [0.454, 6.767, 20.152], [5.992, 3.124, 22.82], [8.561, 8.589, 16.466], [1.856, 8.375, 23.102], [0.741, 10.124, 22.813], [0.419, 4.874, 24.63], [5.665, 4.874, 24.633], [4.409, 5.648, 16.774], [3.598, 6.065, 20.672], [9.77, 6.624, 24.207], [8.518, 10.117, 22.626], [8.511, 2.212, 16.52], [3.583, 8.885, 14.187], [2.101, 1.404, 16.064], [8.27, -0.03, 20.467], [3.265, 3.125, 22.623], [9.775, 10.121, 24.206], [8.478, 4.876, 24.58], [8.481, 1.375, 24.582], [2.836, 8.255, 18.751], [3.225, 4.879, 24.576], [1.746, 6.926, 13.478], [10.523, 8.911, 14.696], [7.106, 8.373, 23.11], [3.26, 6.633, 22.621], [0.74, 3.126, 22.814], [3.228, 1.376, 24.575], [4.517, 6.625, 24.205], [5.669, 1.373, 24.633], [7.238, 6.884, 20.285], [0.691, 8.054, 18.645], [8.478, 8.373, 24.583], [6.228, 5.218, 17.194], [6.705, 6.849, 18.328], [1.449, 9.08, 12.861], [0.832, 2.124, 18.72], [4.646, 8.845, 17.637], [8.149, 0.913, 14.09], [3.996, 9.776, 11.743], [10.268, -0.032, 20.233], [8.192, 9.294, 14.23], [9.41, 2.355, 12.288], [6.362, 0.028, 16.361], [2.213, 1.485, 20.957], [9.725, 9.939, 12.434], [3.938, 0.171, 16.712], [2.934, 6.686, 15.248], [0.576, 4.049, 17.125], [8.054, 3.039, 14.431], [1.254, 0.7, 19.72], [8.634, 4.897, 12.106], [10.055, 3.93, 11.735], [7.177, 6.732, 13.13], [4.561, 2.468, 20.474], [5.105, 1.317, 18.339], [2.309, 8.499, 16.654], [2.507, -0.212, 18.823]]}, "run_times": ["melt and quench of 2 cells with the learned potential PET-MAD, 64 runs (168 atoms): 3,576 to 6,918 s each on 4 vCPUs (AMD EPYC, Intel Xeon).", "r²SCAN relaxation, 127 runs (168 atoms): 183 to 1,219 s each on 16 vCPUs (AMD EPYC, Intel Xeon).", "HSE06 single point, 4 runs (168 atoms): 518 to 1,259 s each on 16 vCPUs (AMD EPYC, Intel Xeon)."]}